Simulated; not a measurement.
{"formula": "Hf2TiNi2Pd2As4", "space_group": "Pm", "property": "relaxed structure and formation energy", "method": {"name": "r²SCAN", "program": "dft", "known_error": "On compounds other than oxides and halides in our tests, it missed measured formation enthalpies by 0.06 eV per atom and volumes by 1.6% on average. Its competing phases and elements may have used any of our builds. Put on one zero, their energies agreed within 0.13 meV per atom in nine of ten, but about one magnetic run in fifty ended in another state."}, "notes": ["A learned potential took the relaxation's first steps, and DFT finished it. No distortion of lower symmetry was looked for, except any that an order of spins or orbitals brings, so the crystal may be unstable against one.", "The values with spin–orbit coupling rest on a further run, with no atom moved. All the others leave it out.", "The hull is built from a list of measured and predicted phases of these elements, in the same method. Most of those were relaxed by a learned potential and then loosely by DFT, which in a few left the potential's cell as it was.", "In our tests the cohesive energies of 22 transition metals missed by 0.4 eV per atom on average, and a compound carries its elements' errors in proportion.", "The states at the Fermi level are averaged over about 0.1 eV.", "A label such as Hf1 counts that element's sites, in the structure's order.", "The formation energy is relative to hcp Hf, ω-Ti (lower in r²SCAN than its usual form), ferromagnetic fcc Ni, fcc Pd (ferromagnetic in r²SCAN, unlike the real metal; the moments lower that metal by about 10 meV per Pd atom) and black As (not its usual form).", "Our list of phases has no other structure of this formula, so none was compared."], "values": {"formation_energy_eV_per_atom": -0.766, "energy_above_hull_meV_per_atom": 45, "cohesive_energy_eV_per_atom": 4.98, "band_gap_eV": 0.0, "states_at_fermi_level_per_eV_per_atom": 0.13, "unenhanced_sommerfeld_coefficient_mJ_per_K2_per_mol_of_atoms": 0.31, "density_g_per_cm3": 9.48, "volume_Å3_per_atom": 16.48, "magnetic_order": "none", "formation_energy_with_spin_orbit_eV_per_atom": -0.764, "band_gap_with_spin_orbit_eV": 0.0, "states_at_fermi_level_with_spin_orbit_per_eV_per_atom": 0.13, "dimensions_of_bonding": 3, "is_polar": true, "nearest_neighbours_Å": {"Ni–As": 2.37, "Pd–As": 2.44, "Hf–As": 2.59, "Ti–As": 2.64}, "neighbours": {"Hf1": "5 As (1 at 2.59, 2 at 2.70 and 2 at 2.78 Å), 3 Ni (1 at 2.88 and 2 at 2.93 Å), 3 Pd (2 at 2.98 and 1 at 3.17 Å) and 2 Ti at 3.34 and 3.39 Å", "Hf2": "5 As (1 at 2.69, 2 at 2.73 and 2 at 2.81 Å), 3 Ni (1 at 2.84 and 2 at 2.91 Å), 3 Pd (2 at 2.87 and 1 at 3.13 Å) and 2 Ti at 3.36 Å [1 more As at 3.72 Å]", "Ti": "5 As (2 at 2.64 and 3 at 2.71 Å), 3 Pd (1 at 2.83 and 2 at 3.00 Å), 3 Ni (2 at 2.97 and 1 at 2.98 Å) and 4 Hf (1 at 3.34, 2 at 3.36 and 1 at 3.39 Å)", "Ni1": "4 As (1 at 2.37, 2 at 2.43 and 1 at 2.61 Å), 2 Pd at 2.77 Å, 3 Hf (1 at 2.88 and 2 at 2.91 Å) and 1 Ti at 2.98 Å", "Ni2": "4 As (1 at 2.38, 2 at 2.52 and 1 at 2.54 Å), 2 Pd at 2.70 Å, 3 Hf (1 at 2.84 and 2 at 2.93 Å) and 2 Ti at 2.97 Å [NiAs₄ tetrahedron, angles 93 to 117°]", "Pd1": "4 As (2 at 2.48, 1 at 2.50 and 1 at 2.60 Å), 2 Ni at 2.70 Å, 1 Ti at 2.83 Å and 3 Hf (2 at 2.87 and 1 at 3.17 Å) [PdAs₄ tetrahedron, angles 99 to 115°]", "Pd2": "4 As (2 at 2.44, 1 at 2.51 and 1 at 2.58 Å), 2 Ni at 2.77 Å, 3 Hf (2 at 2.98 and 1 at 3.13 Å) and 2 Ti at 3.00 Å [PdAs₄ tetrahedron, angles 95 to 116°]", "As1": "3 Ni (1 at 2.37 and 2 at 2.52 Å), 3 Hf (1 at 2.59 and 2 at 2.81 Å) and 1 Pd at 2.60 Å", "As2": "3 Pd (2 at 2.44 and 1 at 2.50 Å), 1 Ni at 2.61 Å, 1 Ti at 2.71 Å and 2 Hf at 2.73 Å", "As3": "3 Ni (1 at 2.38 and 2 at 2.43 Å), 1 Pd at 2.58 Å, 2 Ti at 2.64 Å and 3 Hf (1 at 2.69 and 2 at 2.78 Å)", "As4": "3 Pd (2 at 2.48 and 1 at 2.51 Å), 1 Ni at 2.54 Å, 2 Hf at 2.70 Å and 2 Ti at 2.71 Å"}, "shortest_distances_of_other_pairs_Å": {"Hf–Hf": 3.82, "Ti–Ti": 3.82, "Ni–Ni": 3.82, "Pd–Pd": 3.82}, "lowest_mixture_of_other_formulas": [{"formula": "Hf3Pd4As4", "space_group": "Pm", "share_of_atoms": 0.43, "formation_energy_eV_per_atom": -0.847, "structure_is_from": "OQMD"}, {"formula": "Ti3Ni4As4", "space_group": "Pm", "share_of_atoms": 0.333, "formation_energy_eV_per_atom": -0.76, "structure_is_from": "OQMD"}, {"formula": "Hf3Ni3As4", "space_group": "I-43d", "share_of_atoms": 0.199, "formation_energy_eV_per_atom": -0.851, "structure_is_from": "Alexandria"}, {"formula": "HfPd5As", "space_group": "P4/mmm", "share_of_atoms": 0.034, "formation_energy_eV_per_atom": -0.684, "structure_is_from": "Alexandria"}, {"formula": "NiPd2As2", "space_group": "Ibam", "share_of_atoms": 0.004, "formation_energy_eV_per_atom": -0.381, "structure_is_by_analogy": true}], "energy_above_that_mixture_meV_per_atom": 45}, "structure": {"cell": {"a": 6.395, "b": 3.824, "c": 7.412, "beta": 90.3}, "sites": [["Hf", "1a", 0, 0, 0], ["Hf", "1b", 0.4307, 0.5, 0.5095], ["Ti", "1a", 0.505, 0, 0.1418], ["Ni", "1a", 0.1252, 0, 0.3741], ["Ni", "1b", 0.318, 0.5, 0.8802], ["Pd", "1a", 0.5839, 0, 0.7662], ["Pd", "1b", 0.8342, 0.5, 0.2719], ["As", "1a", 0.1861, 0, 0.6898], ["As", "1a", 0.7276, 0, 0.4536], ["As", "1b", 0.2262, 0.5, 0.1911], ["As", "1b", 0.7077, 0.5, 0.9514]], "relaxed_in": "r²SCAN", "before_relaxation": {"source": "a calculated one from the Open Quantum Materials Database", "space_group": "Pm", "cell": {"a": 6.382, "b": 3.853, "c": 7.481, "beta": 90.2}, "sites": [["Hf", "1a", 0, 0, 0], ["Hf", "1b", 0.4293, 0.5, 0.5072], ["Ti", "1a", 0.5053, 0, 0.1398], ["Ni", "1a", 0.123, 0, 0.3729], ["Ni", "1b", 0.3171, 0.5, 0.8775], ["Pd", "1a", 0.5849, 0, 0.7629], ["Pd", "1b", 0.8311, 0.5, 0.2687], ["As", "1a", 0.182, 0, 0.6878], ["As", "1a", 0.7286, 0, 0.4517], ["As", "1b", 0.2272, 0.5, 0.1888], ["As", "1b", 0.7081, 0.5, 0.9473]]}}, "notes_on_the_results": {"notes": ["Through its 5 As, Hf1 shares edges with 2 Hf, 2 Ti, 3 Ni and 3 Pd, and corners with 4 Hf (Hf–As–Hf 133 to 134°), 4 Ti, 5 Ni and 3 Pd. Through its 5 As, Hf2 shares edges with 2 Hf, 2 Ti, 3 Ni and 3 Pd, and corners with 4 Hf (Hf–As–Hf 133 to 134°), 5 Ni and 3 Pd. Through its 5 As, Ti shares edges with 4 Hf, 2 Ti, 3 Ni and 3 Pd, and corners with 4 Hf, 3 Ni and 5 Pd. Through its 4 As, Ni1 shares edges with 3 Hf, 1 Ti and 2 Pd, and corners with 5 Hf, 3 Ti, 6 Ni (Ni–As–Ni 104 to 127°) and 2 Pd. Through its 4 As, Ni2 shares edges with 3 Hf, 2 Ti and 2 Pd, and corners with 5 Hf, 6 Ni (Ni–As–Ni 99 to 127°) and 2 Pd. Through its 4 As, Pd1 shares edges with 3 Hf, 1 Ti and 2 Ni, and corners with 3 Hf, 3 Ti, 2 Ni and 6 Pd (Pd–As–Pd 101 to 129°). Through its 4 As, Pd2 shares edges with 3 Hf, 2 Ti and 2 Ni, and corners with 3 Hf, 2 Ti, 2 Ni and 6 Pd (Pd–As–Pd 103 to 129°).", "No lower state came from starting with parallel or opposed spins.", "It has no gap, as the valence and conduction bands overlap, by at least 0.35 eV.", "With spin–orbit coupling it has no gap, as the valence and conduction bands overlap by at least 0.33 eV. Without it there is none, as they overlap by at least 0.35 eV. The two overlaps come from different k-points, so a change in them needn't all be the coupling's."]}, "run_times": {"relaxation_and_ground_state": ["The learned potential PET-OMat, first guess at the structure, which DFT may not use (11 atoms): 6 s on 4 vCPUs (AMD EPYC).", "r²SCAN single point, 4 runs (11 atoms): from 34 s (54 k-points, spin-polarised) to 66 s (192 k-points, light settings) on 4 vCPUs (Intel Xeon), summing to 3.5 min.", "r²SCAN single point, 8 runs: from 16 s (11 atoms, 192 k-points, spin-polarised, light settings) to 97 s (22 atoms, 90 k-points, spin-polarised, light settings) on 16 vCPUs, summing to 5.4 min.", "r²SCAN relaxation (11 atoms, 210 k-points, 6 steps): 32 s on 16 vCPUs (Intel Xeon).", "r²SCAN single point with band energies, 3 runs (11 atoms, 240 k-points): from 14 s (bands at 34 k-points) to 88 s (bands at 1,108 k-points) on 16 vCPUs, summing to 2.8 min.", "r²SCAN single point with band energies (11 atoms, 240 k-points, bands at 10 k-points): 42 s on 4 vCPUs (Intel Xeon).", "r²SCAN single point with density of states (11 atoms, 96 k-points, 768-point k-mesh for the density of states): 17 s on 16 vCPUs (AMD EPYC).", "r²SCAN+SOC single point with density of states (11 atoms, 96 k-points, 768-point k-mesh for the density of states): 2.3 min on 16 vCPUs (Intel Xeon).", "r²SCAN+SOC single point with band energies (11 atoms, 96 k-points, bands at 14 k-points): 71 s on 16 vCPUs (Intel Xeon).", "Together these used 3.6 vCPU-hours."]}}